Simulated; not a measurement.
{"formula": "AgZn3Ga3", "space_group": "P6_3/m", "property": "relaxed structure and formation energy", "method": {"name": "r²SCAN", "program": "dft", "known_error": "On alloys and other crystals with few anions or none in our tests, it missed measured formation enthalpies by 0.05 eV per atom and volumes by 1.5% on average. Its competing phases and elements may have used any of our builds. Put on one zero, their energies agreed within 0.13 meV per atom in nine of ten, but about one magnetic run in fifty ended in another state."}, "notes": ["A learned potential took the relaxation's first steps, and DFT finished it. No distortion of lower symmetry was looked for, except any that an order of spins or orbitals brings, so the crystal may be unstable against one.", "The hull is built from a list of measured and predicted phases of these elements, in the same method. Most of those were relaxed by a learned potential and then loosely by DFT, which in a few left the potential's cell as it was.", "In our tests the cohesive energies of 22 transition metals missed by 0.4 eV per atom on average, and a compound carries its elements' errors in proportion.", "The states at the Fermi level are averaged over about 0.1 eV.", "The formation energy is relative to fcc Ag, hcp Zn and α-Ga.", "Our list of phases has no other structure of this formula, so none was compared."], "values": {"formation_energy_eV_per_atom": 0.097, "energy_above_hull_meV_per_atom": 120, "cohesive_energy_eV_per_atom": 2.16, "band_gap_eV": 0.0, "states_at_fermi_level_per_eV_per_atom": 0.32, "unenhanced_sommerfeld_coefficient_mJ_per_K2_per_mol_of_atoms": 0.76, "density_g_per_cm3": 7.41, "volume_Å3_per_atom": 16.44, "magnetic_order": "none", "dimensions_of_bonding": 3, "is_polar": false, "nearest_neighbours_Å": {"Zn–Zn": 2.6, "Ag–Zn": 2.75, "Zn–Ga": 2.76}, "neighbours": {"Ag": "9 Zn (6 at 2.75 and 3 at 2.87 Å) and 3 Ga at 2.77 Å [distorted anticuboctahedron]", "Zn": "4 Zn (2 at 2.60 and 2 at 2.79 Å), 3 Ag (2 at 2.75 and 1 at 2.87 Å) and 4 Ga (1 at 2.76, 1 at 2.87 and 2 at 3.06 Å)", "Ga": "4 Zn (1 at 2.76, 1 at 2.87 and 2 at 3.06 Å), 1 Ag at 2.77 Å and 6 Ga (4 at 2.80 and 2 at 2.95 Å)"}, "lowest_mixture_of_other_formulas": [{"formula": "Ga", "share_of_atoms": 0.429}, {"formula": "AgZn2", "space_group": "Fd-3m", "share_of_atoms": 0.286, "formation_energy_eV_per_atom": -0.048, "structure_is_by_analogy": true}, {"formula": "AgZn5", "space_group": "P-62m", "share_of_atoms": 0.286, "formation_energy_eV_per_atom": -0.032, "structure_is_from": "OQMD"}], "energy_above_that_mixture_meV_per_atom": 120}, "structure": {"cell": {"a": 7.72, "c": 4.458}, "sites": [["Ag", "2c", "1/3", "2/3", 0.25], ["Zn", "6h", 0.5188, 0.0946, 0.25], ["Ga", "6h", 0.1074, 0.8538, 0.25]], "relaxed_in": "r²SCAN", "before_relaxation": {"source": "a calculated one from the Alexandria database", "space_group": "P6_3/m", "cell": {"a": 7.482, "c": 4.904}, "sites": [["Ag", "2c", "1/3", "2/3", 0.25], ["Zn", "6h", 0.486, 0.0974, 0.25], ["Ga", "6h", 0.0498, 0.8122, 0.25]]}}, "notes_on_the_results": {"notes": ["No lower state came from starting with parallel spins."]}, "run_times": {"relaxation_and_ground_state": ["The learned potential PET-MAD, first guess at the structure, which DFT may not use (14 atoms): 12 s on 4 vCPUs (Intel Xeon).", "r²SCAN single point, 4 runs (14 atoms): from 10 s (200 k-points, light settings) to 17 s (200 k-points, spin-polarised, light settings) on 4 vCPUs, summing to 55 s.", "r²SCAN single point (14 atoms, 539 k-points): 10 s on 16 vCPUs (AMD EPYC).", "r²SCAN relaxation, 2 runs (14 atoms): 19 s (200 k-points, 14 steps) and 29 s (539 k-points, 13 steps) on 16 vCPUs.", "r²SCAN single point with band energies (14 atoms, 225 k-points, bands at 138 k-points): 14 s on 16 vCPUs (Intel Xeon).", "Together these used 24 vCPU-minutes."]}}